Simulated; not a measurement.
{"formula": "Sc2Zn3Al", "space_group": "P6_3/mmc", "property": "magnetic moments under pressure", "method": {"name": "r²SCAN, from cells of slightly less and more volume with the shape and atoms relaxed, at 0 K", "program": "dft", "known_error": "In our tests of r²SCAN on three strongly magnetic metals, the net moment's fall with pressure was within 12% of the measured one in two of them, but three times too small in YFe₂, and in 29 crystals whose d ln m/d ln V was 1 or more, another meta-GGA found no magnetic order in half, and typically differed by a factor of two in the rest."}, "caution": "The crystal's structure or ground state is in some doubt; see the notes after the results.", "values": {"log_moment_slope_with_log_volume": 1.74, "hydrostatic_bulk_modulus_GPa": 92.3}, "structure": {"cell": {"a": 5.264, "c": 8.417}, "sites": [["Sc", "4f", "1/3", "2/3", 0.0624], ["Zn", "6h", 0.8268, 0.6536, 0.25], ["Al", "2a", 0, 0, 0]], "relaxed_in": "r²SCAN", "starting_structure": "a guess, made by putting other elements into another crystal's structure, and relaxing or resizing it with learned potentials"}, "ground_state": {"method": "r²SCAN", "program": "dft", "energy_above_hull_meV_per_atom": 9, "magnetic_order": "ferromagnetic", "kind_of_order_is_decided_in_this_method": false}, "notes_on_the_results": {"notes": ["With 2% less and more volume (steps of 0.02 in ln V), and the shape and atoms relaxed, in the same magnetic order, the pressure changes by +1.92 and −1.77 GPa, which is a bulk modulus of 92.3 GPa. Each 1% of volume changes a by 0.33% and c by 0.34%.", "The integral of the spin density's size, which is 0.09 μB per atom, changes by −3.56% when squeezed and by +3.40% when stretched, so d ln m/d ln V is 1.74. The net moment changes by −0.018 and +0.017 μB per formula unit.", "The remaining notes are on the crystal's structure and ground state.", "Learned potentials relaxed some other structures of this formula and put them higher, and DFT didn't calculate them, so one may still be lower.", "The magnetic order is undecided, since the lowest states are too close to rank with confidence. DFT often gives a metal weak moments that the real one lacks, so this one's may not be real."]}, "run_times": {"this_property": ["r²SCAN relaxation in a fixed cell, 5 runs (12 atoms, 600 k-points, spin-polarised): from 20 s (2 steps) to 38 s (1 step) on 16 vCPUs, summing to 2.1 min."]}}